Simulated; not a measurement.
{"defect": "C in place of Si (an antisite)", "place": "5.6 Å into the 4H-SiC from interface 2, 4H-SiC(1-100) under SiO₂", "stack": "SiO₂ on 4H-SiC(1-100)", "series": ["C on the Si site of 4H-SiC in a stack of SiO₂ on 4H-SiC(1-100), by its depth at interface 2, 4H-SiC(1-100) under SiO₂"], "model": "The clean cell has 265 atoms and is 12.3 × 10.1 Å in the plane. It repeats 13 Å of 4H-SiC and 12 Å of amorphous SiO₂, with no vacuum. In the plane the 4H-SiC has r²SCAN's lattice constant (a = 3.078 Å). The film is one small, fully bonded network of about 2.2 g/cm³, which stands in for the glass. Interface 1 has seven Si–O, four C–Si and three C–O bonds to the film. Interface 2 has seven Si–O, five C–Si and two C–O bonds to the film. The cell is one of 48 networks that were annealed by switching bonds under a model of springs, with four H atoms on chosen sorts of site. The learned potential PET-MAD relaxed the lowest, and r²SCAN chose among eight for a low energy, a clean gap, a small field in the channel and a usual density. The cell was aged until 47 anneals and pushes with PET-MAD proposed nothing that r²SCAN put 0.01 eV lower. r²SCAN then relaxed its atoms and its period. A real interface has many local structures, and this is only one.", "method": "Plane-wave PAW DFT in our DFT code, with waves that fade out about a cutoff of 510 eV and end at 561, the one k-point (¼, ¼, ¼) and 0.01 eV of Gaussian smearing. The meta-GGA r²SCAN and the screened hybrid HSE06 each relaxed all the atoms, at a fixed lattice. The learned potential PET-MAD, which knows no charge, relaxed 50 starts near this site and proposed 12 forms. Rough neutral single points, and then the relaxed states' orbitals, suggested which charges could be stable with the Fermi level between about -0.2 and 3.4 eV on HSE06's scale below. No charge past ±4 was tried, nor past ±2 in a cell that differs from the clean one only by an O atom or an added H. r²SCAN relaxed the likeliest forms, and some that were built by rule, with the charge +2, +1, 0, −1 or −2. In each charge that it held, it also relaxed any new form among the lowest two that another learned potential found from those forms and 32 or more distortions. That search had two rounds, whose starts and forms are counted together, repeats included. The second had more and other distortions, and handed up to twice as many forms to r²SCAN. HSE06 relaxed the lowest of them and further starts, with the charge +1, 0 or −1. Each charge's lowest state was then solved again, in every functional, with a free spin and a search for lower electronic states. A charge counts only if it stays at the defect. Its periodic images are removed by this study's own solution of Komsa and Pasquarello's model, with a Gaussian charge and a fitted dipole between layers of calculated permittivity, lined up at the far atoms. As a check, HSE06 relaxed each state again in a cell of twice the area, without that search. A layer's band edges are calculated apart, in the same functional on a k-mesh, and lined up by the potential at its inner atoms. They are the bulk material's, and lack a thin layer's confinement, though a monolayer's are those of the lone sheet. A crystal's have r²SCAN's shift from spin–orbit coupling, which nothing else has, and a glass's lie in the tails of its bands. No energy has vibrations or temperature.", "known_errors": "Against 10 measured levels of dangling bonds at Si and SiC under SiO₂, HSE06 was 0.58 eV off on average (28% of the gap). That failed our check, as it did no better between like cases than predicting no change. On Si its +1/0 levels were on average 0.31 eV too low (28%), and its 0/−1 levels 0.13 eV too high (12%). On SiC those of a C adatom over a second-layer C, which may not be the measured centre, were 2.01 eV too high (62%). On the hollow site, which was tried afterwards, its +1/0 level was 0.43 eV too low (13%), and its 0/−1 level 0.92 eV too high (28%). Against 46 measured levels of main-group defects in bulk crystals, placed in the middle of such stacks' channels, HSE06 gave a value for 43, and was 0.13 eV off on average (7% of the gap). That missed our marks, but beat predicting no change between like cases. Against 24 measured levels of transition metals placed likewise, HSE06 was 0.18 eV off on average (13% of the gap). That passed our check. Against 9 measured levels in insulators, which are less surely assigned, HSE06 gave a value for 7, and was 0.54 eV off on average (8% of the insulator's calculated gap), mostly too low. That missed our marks, but beat predicting no change between like cases. Against 36 measured valence offsets at insulators, HSE06 was 0.73 eV off on average (36% of their size), mostly too low. That missed our marks, but beat predicting no change between like cases. HSE06's isotropic hyperfine couplings were a median of 22% from 9 measured ones. That missed our marks, but beat predicting no change between like cases. A 4×4 k-mesh moved r²SCAN's formation energies of seven defects by up to 0.03 eV (about 1%) in a stack on Si that is 12 Å wide, and a Si vacancy's by 0.18 eV (about 5%) in one of 11 Å. The search for forms had one round unless the method says two, and it can miss a lower one, above all in a glass. After one round, a harder search put some charge over 0.1 eV lower in r²SCAN in 18 of 70 random defects, by 0.55 eV on average (19% of those formation energies) and up to 1.3. After two, a third round did so in 8 of 50 others, by 0.47 eV on average (23% of those formation energies) and up to 1.0. A state with fewer than two unpaired electrons had our DFT code's light search for lower electronic states, and its standard one lowered none of 180 such states. In 139 defects, VASP's r²SCAN levels on the same structures differed by 0.02 eV on average (0.8% of the first layer's HSE06 gap).", "notes": ["None of the other charges that were tried gave HSE06 a deep level in that range. This cell can't show a shallow level."], "conventions": "Edges, levels and orbitals count from each functional's own valence edge of 4H-SiC, where that layer comes nearest to the defect. A formation energy has the Fermi level there, and exchanges atoms with graphite and Si. A solid element has its r²SCAN structure, a dense k-mesh, and no spin unless it's Cr, Mn, Fe, Co or Ni. Atoms keep their numbers in the clean stack. The near atoms' places count from the defect's centre, with z across the layers. Each is at its periodic image nearest that, so a bond may cross the cell's edge. An IAO charge is an atom's charge in our DFT code's intrinsic atomic orbitals.", "the_site_in_the_clean_stack_in_HSE06": {"atoms": [{"atom": "Si65", "bonds_angstrom": ["C 1.881", "C 1.886", "C 1.890", "C 1.894"], "bond_angles_degrees": [108.8, 109.3, 109.3, 109.5, 109.8, 110.2], "iao_charge": 1.05}]}, "band_edges_eV": {"HSE06": {"4H-SiC": {"valence": 0.0, "conduction": 3.13}, "amorphous SiO₂": {"valence": -2.49, "conduction": 4.98}}, "HISS": {"4H-SiC": {"valence": 0.0, "conduction": 3.67}, "amorphous SiO₂": {"valence": -2.8, "conduction": 5.74}}, "TASK": {"4H-SiC": {"valence": 0.0, "conduction": 2.96}, "amorphous SiO₂": {"valence": -2.29, "conduction": 6.21}}, "r²SCAN": {"4H-SiC": {"valence": 0.0, "conduction": 2.6}, "amorphous SiO₂": {"valence": -2.07, "conduction": 4.3}}, "G₀W₀ from HSE06, in the bulk crystal, on HSE06's scale, with no like correction to the defect's levels": {"known_error": "G₀W₀'s edges aren't shown to be better than the hybrids'. It has no vertex terms or vibrations, its gap of Si is 1.41 eV, or 26% over the 1.12 measured at room temperature, and a start from r²SCAN made seven crystals' gaps 6 to 15% narrower.", "4H-SiC": {"valence": -0.68, "conduction": 3.01}}}, "lowest held charges as the Fermi level rises through the gap of 4H-SiC": {"HSE06": ["0"], "HISS": ["0"], "TASK": ["0"], "r²SCAN": ["0"]}, "U = E(q+1) + E(q−1) − 2E(q), in eV, by q": {"0": {"r²SCAN": 3.9}}, "charge_states": [{"charge": "0", "formation_energy_eV": {"HSE06": 3.86, "HISS": 4.2, "r²SCAN": 3.91}, "in_HSE06": {"net_spin_moment_mu_B": 0, "atoms": [{"atom": "C266", "bonds_angstrom": {"C42": 1.649, "C76": 1.664, "C75": 1.671, "C67": 1.686}, "bond_angles_degrees": [109.0, 109.2, 109.3, 109.4, 109.5, 110.4], "iao_charge": 0.09}], "new_bonds_angstrom": {"C42–C266": 1.65, "C67–C266": 1.69, "C75–C266": 1.67, "C76–C266": 1.66}, "largest_move_of_a_host_atom_angstrom": {"within 5 Å": 0.23, "beyond": 0.08}, "included_correction_for_periodic_images_eV": 0.0, "near_atoms_angstrom": {"C266": [0.0, 0.0, 0.0], "C42": [0.0, -0.55, -1.56], "C76": [1.36, -0.55, 0.77], "C75": [-1.37, -0.55, 0.78], "C67": [0.0, 1.69, 0.0], "Si33": [-1.52, -0.01, -2.59], "Si34": [1.53, 0.04, -2.6], "Si74": [1.5, -2.48, 0.83], "Si99": [1.5, 0.01, 2.62], "Si73": [-1.51, -2.48, 0.84], "Si97": [-1.52, 0.02, 2.62], "Si78": [1.53, 2.47, 0.86], "Si77": [-1.52, 2.47, 0.88], "Si41": [0.01, -2.48, -1.74], "Si66": [3.03, 0.02, -0.05], "Si70": [-3.03, 0.02, -0.03], "Si43": [0.01, 2.47, -1.76]}}, "change of HSE06's formation energy in a cell of twice the area, eV": -0.01}], "to_add_to_HSE06's_formation_energies_eV": {"with Si from 4H-SiC that is in equilibrium with the element C": -0.55, "with C from 4H-SiC that is in equilibrium with the element Si": 0.55}, "HSE06's levels beyond that range, without the electronic search, eV": {"+1/0": -0.46, "0/−1": 3.85}, "charges_tried_and_not_held": {"r²SCAN": {"+2": "a hole lay in the stack's own filled states, wholly or in part"}}, "agreement_of_the_functionals": {"formation_energies_of_one_sign": "1 of 1"}, "run_times": ["r²SCAN relaxation in our DFT code (265 atoms): 40 s on 16 vCPUs (AMD EPYC).", "search of the defect's forms with the learned potential PET-MAD, 2 runs (265 atoms): 296 to 535 s each on 16 vCPUs (AMD EPYC).", "r²SCAN single point with a search for lower states in our DFT code (265 atoms): 95 s on 16 vCPUs (AMD EPYC).", "r²SCAN rough single points on the proposed forms in our DFT code, 2 runs (265 atoms): 59 to 148 s each on 16 vCPUs (Intel Xeon).", "r²SCAN relaxation in our DFT code, 24 runs (265 atoms): 9 to 14 s each on one H100.", "relaxations with a learned potential, and not DFT, 6 runs (265 atoms): 6 to 12 s each on one shared H100.", "r²SCAN single point with a search for lower states in our DFT code, 3 runs (265 atoms): 12 s each on one H100.", "HSE06 relaxation in our DFT code (265 atoms): 244 s on 16 vCPUs (AMD EPYC).", "HSE06 single point with a search for lower states in our DFT code (265 atoms): 29 s on one H200.", "HSE06 relaxation in our DFT code, 5 runs (265 to 530 atoms): 14 to 26 s each on one H100.", "HSE06 single point with a search for lower states in our DFT code (265 atoms): 28 s on one H100.", "HISS single point with a search for lower states in our DFT code, 2 runs (265 atoms): 43 to 60 s each on one H100.", "TASK single point with a search for lower states in our DFT code (265 atoms): 11 s on one H100.", "TASK single point with a search for lower states in our DFT code (265 atoms): 78 s on 16 vCPUs (AMD EPYC)."]}